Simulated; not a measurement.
{"material": "amorphous Ta₇₁Ti₂₉ oxide", "nominal_atomic_percent": {"O": 70.19, "Ta": 21.16, "Ti": 8.64}, "how_its_cells_were_made": "The learned potential PET-MAD-S 1.6 cooled 6 melts of about 104 atoms (starting temperature 3900 to 4500 K) at 86 to 98 K/ps, with its pressure corrected to DFT's, to 45% of their starting temperature, and then to 300 K in a few ps. VASP, in r²SCAN+rVV10 without spin, then relaxed each glass's atoms and volume at 0 K. Springs kept the hot anions from pairing. So fast a quench leaves more disorder than a real glass has, and the composition may really crystallise or unmix.", "cell": "Number 3 of 6. One cell's values scatter about the glass's.", "atoms_in_the_cell": {"O": 73, "Ta": 22, "Ti": 9}, "structure": {"method": "A learned potential's quench, last relaxed in r²SCAN+rVV10 by our DFT code.", "cubic_cell_side_angstrom": 10.916, "positions_angstrom": {"O": [[3.83, 8.19, 8.49], [2.26, 9.17, 4.09], [9.65, 3.34, 2.03], [4.38, 7.02, 10.7], [6.62, 9.45, 1.0], [5.18, 4.35, 1.02], [5.51, 7.53, 5.97], [3.92, 9.05, 1.79], [8.89, 4.97, 8.28], [8.12, 8.74, 6.66], [9.23, 7.14, 4.11], [9.42, 10.74, 7.93], [9.81, 2.39, 6.46], [0.23, 1.99, 3.77], [5.85, 9.96, 7.31], [0.79, 0.46, 1.91], [8.99, 8.26, 1.35], [0.38, 9.08, 7.53], [5.49, 1.46, 0.02], [5.96, 1.39, 8.33], [9.05, 4.64, 5.49], [0.01, 6.44, 0.9], [2.75, 4.92, 10.24], [8.9, 0.08, 1.65], [7.71, 8.95, 9.33], [4.85, 9.73, 4.97], [5.2, 1.8, 4.73], [6.84, 5.98, 4.17], [10.32, 1.76, 0.08], [3.09, 5.89, 1.8], [10.25, 10.19, 4.78], [1.22, 4.01, 1.29], [2.61, 9.17, 6.5], [3.4, 3.19, 2.87], [2.18, 2.94, 5.71], [2.81, 2.58, 10.91], [3.82, 1.19, 6.68], [0.97, 8.9, 1.83], [4.29, 4.36, 5.36], [0.6, 1.82, 8.74], [0.69, 5.16, 6.67], [2.41, 3.35, 8.1], [6.83, 5.0, 6.83], [0.55, 7.62, 5.22], [1.52, 8.7, 10.21], [10.1, 7.39, 9.44], [6.16, 3.84, 9.2], [0.94, 0.59, 6.15], [9.77, 6.97, 7.03], [6.14, 7.0, 8.67], [8.64, 5.55, 2.12], [2.77, 0.71, 3.79], [7.16, 8.74, 3.72], [1.69, 6.74, 8.57], [8.52, 2.5, 8.67], [0.31, 5.26, 3.77], [7.07, 2.44, 6.24], [2.42, 0.01, 8.54], [4.03, 5.31, 7.86], [6.29, 6.69, 1.82], [3.32, 0.36, 1.16], [0.17, 4.52, 9.61], [2.89, 6.54, 5.84], [7.08, 0.11, 5.32], [7.99, 0.58, 10.18], [6.0, 0.6, 2.48], [4.28, 7.21, 3.65], [8.72, 1.43, 3.76], [7.53, 5.59, 10.71], [9.98, 9.74, 10.28], [7.62, 3.04, 0.4], [5.03, 9.9, 10.03], [6.84, 3.31, 2.99]], "Ta": [[3.74, 8.17, 5.13], [10.89, 8.27, 0.42], [4.43, 7.2, 1.67], [7.94, 7.3, 2.72], [10.1, 1.47, 1.97], [10.24, 6.05, 5.29], [2.28, 10.35, 2.41], [7.08, 4.43, 1.42], [2.82, 4.77, 6.5], [5.13, 10.76, 0.88], [2.06, 1.54, 7.34], [5.74, 0.97, 6.58], [9.26, 8.83, 8.2], [10.14, 1.22, 5.05], [0.86, 9.35, 5.55], [2.15, 9.09, 8.49], [6.68, 9.16, 5.47], [3.31, 4.04, 1.19], [7.11, 5.41, 8.92], [10.7, 4.91, 2.03], [10.83, 5.91, 8.39], [9.67, 1.19, 9.27]], "Ti": [[3.44, 6.32, 9.26], [6.78, 1.64, 3.68], [6.75, 2.16, 9.83], [3.42, 2.27, 4.41], [8.36, 3.56, 6.84], [5.8, 5.66, 5.49], [1.58, 3.32, 9.83], [5.73, 8.85, 8.8], [8.22, 9.9, 0.32]]}}, "density": {"method": "The volume that VASP's r²SCAN+rVV10 gave after the learned potential's quench.", "known_error": "It was 4% from the measured density (root mean square) in 45 oxide glasses and dense films.", "g_per_cm3": 7.12}, "thermal_conductivity": {"method": "Calculated by the harmonic theory of Allen and Feldman, in r²SCAN+rVV10 without spin, by our plane-wave PAW DFT code. That relaxed the cell's atoms again at its volume, to 0.003 eV/Å, and found its force constants by perturbation theory, at 500 eV and Γ. They were interpolated to 4×4×4 wavevectors, with the long-ranged forces of the Born charges. A mode's diffusivity sums its couplings to the others by the heat flux, and we gave that sum's delta function a Gaussian's standard deviation of 1.1 meV, which is four spacings of the lower half of the modes. The modes have Bose–Einstein statistics, and the structure is frozen at every temperature. Anharmonicity, the long free paths of sound waves, any electrons' heat and a film's interfaces are left out.", "known_error": "It usually reads low, and it failed its check on films. For about 55 bulk oxide glasses at room temperature, it gave a median 0.8 of the measured value, and 0.65 to 1.1 for eight in ten. About a quarter of those were measured as diffusivities, which we multiplied by our own heat capacities. For 19 oxide and nitride films the median was 0.8 too, but that range was 0.5 to 1.6, and it predicted the changes between one laboratory's films no better than assuming none. In–Zn and In–Ga–Zn oxides read 0.45 to 0.75, and no oxide of Hf or Zr could be checked. Other temperatures are nearly unchecked, and the cold values can be much lower still, as Si₃N₄'s was at 100 K.", "at_300_k_w_per_m_k": 0.829, "along_x_y_and_z_at_300_k_w_per_m_k": [0.818, 0.814, 0.855], "by_temperature_w_per_m_k": {"100 K": 0.409, "150 K": 0.566, "200 K": 0.681, "250 K": 0.766, "300 K": 0.829, "400 K": 0.912, "500 K": 0.96, "600 K": 0.991}}, "dielectric_response": {"method": "Perturbation theory in r²SCAN+rVV10 by our DFT code, on a shifted 2×2×2 mesh, with the ions' part from the harmonic modes at Γ. One soft mode can dominate that part in a cell.", "known_error": "These weren't themselves checked against measurements. In 356 oxide cells both constants were a median 2% above those of a method in VASP, whose static constant erred by about 25% against measured oxides. That one was 1.6 to 1.8 times too high for five of nine films with much La or Zr, and only 0.4 to 0.6 of the four highest measured constants, those of Nb₂O₅, SrTa₂O₆, LaLuO₃ and a bismuth borate.", "electronic_dielectric_constant": 4.94, "static_dielectric_constant": 28.5, "mean_born_charges_e": {"O": -2.64, "Ta": 6.59, "Ti": 5.32}}, "run_times": ["r²SCAN+rVV10 relaxation, perturbation theory with a field and Allen–Feldman sums in our DFT code (104 atoms): 612 s on 16 vCPUs (AMD EPYC)."]}